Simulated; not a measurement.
{"formula": "La3MgIn2", "space_group": "P-3m1", "property": "electric field gradients and quadrupole couplings", "method": {"name": "r²SCAN", "program": "dft", "known_error": "In our tests on 74 crystals, 83 quadrupole couplings of various elements lay typically 10% from the measured ones, and within 25% four times in five, though small ones can be far off."}, "notes": ["The gradients are for atoms at rest. Vzz is the tensor's principal value of largest size. A coupling is the size of eQVzz/h, for the isotope's tabulated quadrupole moment Q (Stone, IAEA, INDC(NDS)-0833, 2021). A site's number counts its element's sites in the structure's order.", "Spin–orbit coupling is left out, which can move the gradients at and beside In. In our tests it moved some heavy elements' by next to nothing, and Bi's in Bi₂Se₃ by over half.", "At La1, La2, La3 and Mg, a coarser mesh of k-points may change the gradient by up to a quarter, or by 0.04 × 10²¹ V/m² where it is small."], "caution": "Some of these results are doubtful; see the notes after them.", "values": {"sites": {"La1": {"Vzz_1e21_V_per_m2": -2.03, "asymmetry": 0.0, "isotope": "139La", "quadrupole_coupling_size_MHz": 10.1, "highest_NQR_line_MHz": 2.17}, "La2": {"Vzz_1e21_V_per_m2": 1.86, "asymmetry": 0.0, "isotope": "139La", "quadrupole_coupling_size_MHz": 9.24, "highest_NQR_line_MHz": 1.98}, "La3": {"Vzz_1e21_V_per_m2": -0.09, "asymmetry": 0.0, "isotope": "139La", "quadrupole_coupling_size_MHz": 0.462, "highest_NQR_line_MHz": 0.099}, "Mg": {"Vzz_1e21_V_per_m2": -0.03}, "In1": {"Vzz_1e21_V_per_m2": -0.87, "asymmetry": 0.0, "Vzz_axis": "along c (towards a neighbouring La)", "isotope": "115In", "quadrupole_coupling_size_MHz": 16.3, "highest_NQR_line_MHz": 2.71}, "In2": {"Vzz_1e21_V_per_m2": 1.16, "asymmetry": 0.0, "Vzz_axis": "along c (towards a neighbouring La)", "isotope": "115In", "quadrupole_coupling_size_MHz": 21.6, "highest_NQR_line_MHz": 3.6}, "In3": {"Vzz_1e21_V_per_m2": 0.31, "asymmetry": 0.0, "Vzz_axis": "along c (towards a neighbouring La)", "isotope": "115In", "quadrupole_coupling_size_MHz": 5.81, "highest_NQR_line_MHz": 0.968}}}, "structure": {"cell": {"a": 5.604, "c": 13.741}, "sites": [["La", "2c", 0, 0, 0.2469], ["La", "2d", "1/3", "2/3", 0.0786], ["La", "2d", "1/3", "2/3", 0.5806], ["Mg", "2d", "1/3", "2/3", 0.3302], ["In", "1a", 0, 0, 0], ["In", "1b", 0, 0, 0.5], ["In", "2d", "1/3", "2/3", 0.8234]], "relaxed_in": "r²SCAN", "starting_structure": "a calculated one from the Alexandria database"}, "ground_state": {"method": "r²SCAN", "program": "dft", "energy_above_hull_meV_per_atom": 28, "magnetic_order": "none"}, "notes_on_the_results": {"notes": ["At In1, a coarser mesh of k-points changes the gradient by 7%.", "At In3, a coarser mesh of k-points changes the gradient by 6%.", "By Löwdin's projections, In1's p orbital along the axis of Vzz holds 0.74 electrons, and the two across it 0.73 each on average; In2's p orbital along the axis of Vzz holds 0.87 electrons, and the two across it 0.87 each on average; In3's p orbital along the axis of Vzz holds 0.79 electrons, and the two across it 0.82 each on average. These counts move charge from anions to cations, so they compare only between sites with like neighbours, and to about 0.03 electron. In our tests an imbalance of under 0.2 electron followed the gradient poorly.", "At Mg the asymmetry comes out as 0.00, and 25Mg's coupling and highest NQR line as 0.147 and 0.044 MHz. Only Vzz is given as a value, and it shows only that the gradient is near zero, since in a metal so small a one may be mostly the k-mesh's noise."]}, "run_times": {"this_property": ["r²SCAN single point with electric field gradients (12 atoms, 576 k-points): 17 s on 16 vCPUs (AMD EPYC).", "r²SCAN single point with electric field gradients (12 atoms, 243 k-points): 28 s on 4 vCPUs (AMD EPYC).", "r²SCAN single point (12 atoms, 243 k-points): 40 s on 4 vCPUs (AMD EPYC).", "Together these used 9.1 vCPU-minutes."]}}